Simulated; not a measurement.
{"formula": "RbTe3", "space_group": "C2/m", "property": "relaxed structure and formation energy", "method": {"name": "r²SCAN+rVV10", "program": "dft"}, "notes": ["The values with spin–orbit coupling rest on a further run, with no atom moved. All the others leave it out. The states at the Fermi level that it has with the coupling are averaged over about 0.1 eV.", "The hull is built from a list of measured and predicted phases of these elements, in the same method. Most of those were relaxed by a learned potential and then loosely by DFT, which in a few left the potential's cell as it was.", "A label such as Te1 counts that element's sites, in the structure's order.", "The formation energy is relative to bcc Rb and trigonal Te."], "caution": "Some of these results are doubtful; see the notes after them.", "values": {"formation_energy_eV_per_atom": -0.477, "energy_above_hull_meV_per_atom": 84, "cohesive_energy_eV_per_atom": 2.56, "band_gap_eV": 0.07, "gap_is_direct": false, "least_direct_gap_eV": 0.34, "density_g_per_cm3": 4.93, "volume_Å3_per_atom": 39.41, "magnetic_order": "none", "formation_energy_with_spin_orbit_eV_per_atom": -0.477, "band_gap_with_spin_orbit_eV": 0.0, "states_at_fermi_level_with_spin_orbit_per_eV_per_atom": 0.03, "dimensions_of_bonding": 3, "is_polar": false, "nearest_neighbours_Å": {"Te–Te": 2.83, "Rb–Te": 3.77}, "neighbours": {"Rb": "11 Te at 3.77 to 4.16 Å", "Te1": "3 Te (2 at 2.99 and 1 at 3.00 Å) and 3 Rb (1 at 3.77, 1 at 3.78 and 1 at 4.04 Å)", "Te2": "3 Te (1 at 2.83, 1 at 2.99 and 1 at 3.35 Å, the nearest two 93° apart) and 4 Rb (1 at 3.79, 2 at 3.91 and 1 at 4.16 Å)"}, "lowest_mixture_of_other_formulas": [{"formula": "Rb2Te5", "space_group": "C2/m", "share_of_atoms": 0.875, "formation_energy_eV_per_atom": -0.642, "structure_is_from": "the Materials Project"}, {"formula": "Te", "share_of_atoms": 0.125}], "energy_above_that_mixture_meV_per_atom": 84}, "structure": {"cell": {"a": 11.871, "b": 10.072, "c": 6.029, "beta": 118.98}, "sites": [["Rb", "4i", 0.1998, 0, 0.0168], ["Te", "4i", 0.4389, 0, 0.7159], ["Te", "8j", 0.0991, 0.2139, 0.4335]], "relaxed_in": "r²SCAN+rVV10", "before_relaxation": {"source": "a calculated one from the Alexandria database", "space_group": "C2/m", "cell": {"a": 11.913, "b": 10.363, "c": 6.15, "beta": 117.63}, "sites": [["Rb", "4i", 0.1997, 0, 0.0096], ["Te", "4i", 0.4363, 0, 0.7188], ["Te", "8j", 0.1006, 0.2221, 0.432]]}}, "notes_on_the_results": {"notes": ["DFT reaches this structure both by itself and after a learned potential has taken the relaxation's first steps. No distortion of lower symmetry was looked for, except any that an order of spins or orbitals brings, so the crystal may be unstable against one.", "With a gap as narrow as this crystal's, r²SCAN+rVV10 can put the wrong valley lowest, as it does in Ge.", "Another structure of this formula, one built by analogy with a form of LiTe₃, in space group Im-3m, lies 223 meV per atom above the crystal.", "No moments survive from a start with parallel spins.", "The band gap is indirect, from the zone-boundary point k = (0.5, 0.5, −0.5) to the zone-boundary point k = (1, 0, 0). The least direct gap lies at a point near k = (0.04, 0.43, −0.42). Here k is in the reciprocal axes of the conventional cell.", "With spin–orbit coupling it has no gap, as the valence and conduction bands touch.", "In r²SCAN+rVV10, a gap as narrow as this crystal's is often half the real one, or less."], "on_the_method": {"known_error": "On compounds with a large volume per atom in our tests, it missed measured formation enthalpies by 0.06 eV per atom and volumes by 1.7% on average. Its competing phases and elements may have used any of our builds. Put on one zero, their energies agreed within 0.13 meV per atom in nine of ten, but about one magnetic run in fifty ended in another state."}}, "run_times": {"relaxation_and_ground_state": ["The learned potential PET-MAD, first guess at the structure, which DFT may not use (8 atoms): 23 s on 4 vCPUs (Intel Xeon).", "r²SCAN+rVV10 single point, 5 runs (8 atoms): from 8 s (45 k-points, light settings) to 20 s (32 k-points, spin-polarised) on 4 vCPUs (Intel Xeon), summing to 71 s.", "r²SCAN+rVV10 relaxation, 3 runs (8 atoms): from 14 s (120 k-points, 8 steps) to 28 s (32 k-points, 7 steps) on 16 vCPUs (Intel Xeon), summing to 60 s.", "r²SCAN+rVV10 single point with band energies, 3 runs (8 atoms, 75 k-points): from 9 s (bands at 45 k-points) to 16 s (bands at 94 k-points) on 16 vCPUs (Intel Xeon), summing to 36 s.", "r²SCAN+rVV10 single point with band energies, 2 runs (8 atoms, 75 k-points): 19 s (bands at 15 k-points) and 24 s (bands at 30 k-points) on 4 vCPUs (Intel Xeon).", "r²SCAN+rVV10+SOC single point with band energies (8 atoms, 45 k-points, bands at 13 k-points): 15 s on 16 vCPUs (Intel Xeon).", "r²SCAN+rVV10+SOC single point with density of states (8 atoms, 75 k-points, 600-point k-mesh for the density of states): 2.2 min on 16 vCPUs (Intel Xeon).", "Together these used 74 vCPU-minutes."]}}